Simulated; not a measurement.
{"formula": "CoSn4Bi", "space_group": "C2/c", "property": "magnetic ground state among collinear orders", "method": {"name": "r²SCAN", "program": "dft", "known_error": "On metals of V to Ni other than oxides and halides in our tests, it told rightly whether a magnet has a net moment or is an antiferromagnet in 82 of 96, made strong magnets' net moments 14% too large on average, and gave moments to 13 of 22 that have no magnetic order. Its competing phases and elements may have used any of our builds. Put on one zero, their energies agreed within 0.13 meV per atom in nine of ten, but about one magnetic run in fifty ended in another state."}, "notes": ["The moments are spins alone, and a site's is that within a sphere whose radius is about 0.4 of its atom's shortest bond.", "The values with spin–orbit coupling rest on a further run, with no atom moved and the spins started along c. All the others leave it out.", "Moments that are too large can reverse the polarisation's sign, as they do in iron.", "r²SCAN puts the magnetic metals Cr, Fe and Co too low in energy beside many of their compounds, so one that has been made can seem unstable, most of all where that element is among its competing phases. r²SCAN puts grey tin, the reference for Sn, about 0.1 eV per atom too far below white tin, the metal (against the real difference in Mehl et al., arXiv:2010.07168). So a metal's formation energy can be about 0.1 eV too high for each Sn atom, as our fit to measured intermetallics also finds, with a wide scatter. That changes its energy above the hull only where elemental Sn is a competing phase.", "In our tests r²SCAN made most magnetic metals' net moments too large, a few by over half. A weak moment can be several times too large, and even a large one may not be real."], "caution": "Some of these results are doubtful; see the notes after them.", "values": {"magnetic_order": "ferromagnetic", "kind_of_order_is_decided_in_this_method": false, "net_moment_μB_per_formula_unit": 0.64, "magnetisation_T": 0.048, "site_moments_μB": {"Co": 0.73}, "spin_polarisation_at_fermi_level_percent": -13, "with_spin_orbit": {"sizes_of_spin_moments_μB": {"Co": 0.77}, "net_spin_moment_μB_per_formula_unit": 0.71}, "without_it_on_the_same_k_points": {"sizes_of_spin_moments_μB": {"Co": 0.76}, "net_spin_moment_μB_per_formula_unit": 0.69}, "list_of_orders": [{"order": "spins opposed in none of the Co–Co pairs at 2.77 Å and all at 7.85 Å", "energy_meV_per_magnetic_atom": 0.0}, {"order": "parallel spins", "energy_meV_per_magnetic_atom": 0}, {"order": "spins opposed in none of the Co–Co pairs at 2.77 Å and half at 7.85 Å", "energy_meV_per_magnetic_atom": 1.3}, {"order": "spins opposed in half of the Co–Co pairs at 2.77 Å and none at 7.85 Å (0.5 μB on Co)", "energy_meV_per_magnetic_atom": 31}, {"order": "spins opposed in all of the Co–Co pairs at 2.77 Å and none at 7.85 Å", "energy_meV_per_magnetic_atom": 31}]}, "structure": {"cell": {"a": 9.156, "b": 13.796, "c": 5.522, "beta": 115.75}, "sites": [["Co", "4e", 0, 0.0097, 0.25], ["Sn", "8f", 0.1102, 0.1555, 0.592], ["Sn", "8f", 0.2432, 0.439, 0.8271], ["Bi", "4e", 0, 0.3578, 0.25]], "relaxed_in": "r²SCAN", "starting_structure": "a calculated one from the Alexandria database"}, "ground_state": {"method": "r²SCAN", "program": "dft", "energy_above_hull_meV_per_atom": 197}, "notes_on_the_results": {"notes": ["By their coarse meshes of k-points, the list's energies can be several meV off.", "The polarisation is averaged over about 0.1 eV, and is negative since it favours the minority spin.", "The magnetic order is undecided, since the lowest states are too close to rank with confidence. One of them has opposed spins and no net moment, and the values are for another.", "No state is clearly lower than this one, of those found from ten collinear starts. The list's distances and energies, per Co, are from rougher runs with fewer k-points, on the structure relaxed from parallel spins. With the full k-points, and relaxed only where that promised a gain, the best other state lies 0.1 meV per Co lower. That is so slight that parallel spins are shown by convention. The list leaves out further states, from +32 up."]}}